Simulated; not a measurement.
{"what": "Modifying a surface, as before an etch: OH replaced by F, on GaN(10-10), with one OH on each top Ga and one H on each top N", "coverage": "6 exchanges in the cell, which is 6.1 per nm², or 1 for each (1×1) cell of the unreconstructed face", "series": "The coverage changes, through 1, 2, 4 and 6 in the cell.", "method": "Plane-wave PAW DFT in our DFT code, with a smooth cutoff centred on 570 eV, a Γ-centred 2×2 mesh, a dipole correction, and Gaussian smearing of 0.02 eV, extrapolated to zero. Slabs and gases were relaxed in r²SCAN+rVV10. RPBE, rev-vdW-DF2 and HSE06 are single points on the r²SCAN+rVV10 structures and lattice, and of those only rev-vdW-DF2 has dispersion. The cell keeps the untreated lattice, so a modified layer can be strained. Energies have no zero-point, thermal or spin–orbit terms, and none is a barrier. Each slab's energy had a search for lower electronic states, spin-polarised ones included (a lighter one in HSE06). Each gas is the lowest of a few shapes, in each functional's own lowest spin, which needn't be the measured ground state.", "starting_surface": "Ga₄₈H₂₄N₄₈O₁₂, over 98.6 Å². The slab was cut from the bulk crystal, with 4 bilayers and the same ending on its back. That and the lowest 2 bilayers are held. The best arrangements from annealing with the learned potential PET-MAD-S were at most 0.01 eV lower in DFT.", "search": "Basin hopping with short anneals, on the learned potentials PET-MAD-XS and PET-MAD-S (1.6), which have no spin, tried 15,179 structures, with the added atoms on the surface, in its bonds and beneath it. The lowest structures from other starting surfaces and with other added elements were also tried here, first on a learned potential. The surface's own atoms could move, but none was added or lost beyond the exchange, which fixes only the net composition. A structure didn't count if a molecule had come off (but for a hydride that hydrogen bonds hold), if two like added atoms had bonded, if one lay among the held atoms, or if it stood over 6 Å above the starting top. DFT calculated 5 of them and relaxed 2, with PET-MAD-S choosing the optimiser's steps. The lowest in this cell needn't be the real surface's form, nor one that it can reach.", "known_errors": "This surface's values haven't been checked against measurements. On elemental metals, r²SCAN+rVV10 overbound 14 measured adatoms by a mean 12% of their bonds (0.41 eV), and RPBE erred by 5%. Against nine measured enthalpies of reactions among main-group gases, the bare electronic energies were off by a mean 2% (0.16 eV) in r²SCAN+rVV10, 8% in RPBE, 5% in rev-vdW-DF2 and 2% in HSE06. Against four of tungsten's fluorides, which also lack spin–orbit coupling, r²SCAN+rVV10 overbound by a mean 7% (0.9 eV). Removal energies haven't been checked against measurements, and aren't etch rates. They can jump by several eV between coverages, with how well the hole heals. Of about 1,600 whose remaining atoms another calculation also reached, a fifth were over 10% lower with the rest in its lowest known form. RPBE's removal energies can be far below the others'. In one test each on Si, TiN and HfO₂, relaxing the slabs in RPBE at its own volume raised them by 1, 5 and 19% (up to 0.65 eV), which closed under a fifth of that difference. A second search, twice as hard and from another seed, ended over 0.05 eV a cell above or below the first in 3 of 78 plain overlayers, and in 33 of 76 rebuilt layers. Those 33 differed by a median 3% of the mean reaction energy (0.04 eV), and four by over 10%. On the same structures and one k-point, VASP differed from our DFT code by a mean 0.7% in both 173 reaction energies (0.01 eV) and 100 removal energies (0.03 eV).", "lowest_structure_in_r²SCAN+rVV10": "The added atoms lie on the surface, and break none of its back bonds.", "reaction_energies_eV (negative is downhill)": [{"reaction": "OH(surface) + HF(g) → F(surface) + H₂O(g)", "mean_from_the_starting_surface": {"r²SCAN+rVV10": -0.26, "RPBE": -0.32, "rev-vdW-DF2": -0.22, "HSE06": -0.28}, "methods_on_its_sign": "they agree", "mean_from_4_to_6_in_the_cell": {"r²SCAN+rVV10": -0.25, "RPBE": -0.31, "rev-vdW-DF2": -0.21, "HSE06": -0.27}}, {"reaction": "OH(surface) + 1/2 F₂(g) → F(surface) + 1/2 O₂(g) + 1/2 H₂(g)", "mean_from_the_starting_surface": {"r²SCAN+rVV10": -0.59, "RPBE": -0.66, "rev-vdW-DF2": -0.51, "HSE06": -0.57}, "methods_on_its_sign": "they agree"}], "taking_off_an_atom": {"about": "The energy to take one atom of the surface into the gas, alone or with ligands from within 5 Å. PET-MAD-S ranked up to 12 unlike atoms that have enough within that reach, mostly with only their own and the nearest others, and DFT relaxed what the easiest of those left behind. That had no further search, so each value is an upper bound on its reaction's energy in this cell. A lone atom was taken from a modified site. Bonds and moves are net changes, since a like atom can drop into the hole. Only these products were tried.", "from_this_surface": [{"leaves_as": "GaF₃(g)", "its_unpaired_electrons_in_r²SCAN+rVV10": 0, "energy_eV": {"r²SCAN+rVV10": 7.24, "RPBE": 5.4, "rev-vdW-DF2": 6.57, "HSE06": 6.5}, "methods_on_the_sign": "they agree", "bonds_cut": {"Ga–N": 3, "Ga–F": 2}, "its_ligands": "It had 1 of its 3 ligands, and took 2 from other atoms.", "atoms_tried": 2, "largest_move_of_the_rest_Å": 0.38}]}, "the_modified_layer": {"about": "All in r²SCAN+rVV10, as means over each group. For the surface's own atoms, two numbers are the values before and after the modification. Bonds are judged by distance. A back bond joins two of the starting surface's atoms, other than H and terminal groups, and counts as broken once it's 25% longer or another atom has gone into it. ICOHP (more negative for a stronger covalent bond, and not a bond energy) and the bond order ICOBI come from our DFT code's own, still provisional projection, and compare only between bonds of the same elements. Bader's charges are left out where their basins are in doubt. Löwdin's depend on the projection, and show only trends.", "added_atoms": [{"atoms": "6 F, bonded to 1 Ga", "height_over_those_Å": 1.59, "Bader_charge_e": -0.75, "Löwdin_charge_e": -0.5, "F–Ga": {"length_Å": 1.767, "ICOHP_eV": -7.03, "ICOBI": 0.65}}], "lowest_and_highest_added_atom_over_the_starting_top_Å": [-0.6, -0.6], "mean_distance_to_the_nearest_like_added_atom_Å": {"F": 3.18}, "the_surface's_atoms": [{"atoms": "6 Ga, bonded to 1 F of the added atoms", "rise_Å": -0.03, "Bader_charge_e": [1.75, 1.8], "change_of_Löwdin_charge_e": 0.09, "back_bonds_an_atom": {"before": 3.0, "kept": 3.0}, "kept_back_bonds": {"to": "N", "length_Å": [1.946, 1.938], "ICOHP_eV": [-5.52, -5.58], "ICOBI": [0.641, 0.645]}}], "broken_back_bonds_in_the_cell": 0}, "levels_eV": {"about": "The edges are the highest filled and lowest empty levels on the mesh, from the vacuum over the top face. The whole slab's are often states of its untreated back, so the upper half's take only levels with a third or more of their weight above about the starting slab's middle, and can jump by 1 eV or more as a level crosses that share. They are a thin slab's, which may be surface states, and aren't the bulk's ionisation energy or electron affinity.", "edges": {"r²SCAN+rVV10": {"before": {"whole_slab": [-6.52, -3.6], "upper_half": [-6.52, -3.6]}, "after": {"whole_slab": [-8.05, -5.13], "upper_half": [-8.05, -5.13]}}, "HSE06": {"before": {"whole_slab": [-7.1, -3.27], "upper_half": [-7.1, -3.27]}, "after": {"whole_slab": [-8.66, -4.83], "upper_half": [-8.66, -4.83]}}}, "rise_of_the_vacuum_level_over_the_held_atoms'_potential": {"r²SCAN+rVV10": 1.53, "RPBE": 1.47, "rev-vdW-DF2": 1.49, "HSE06": 1.56}}, "other_structures": {"others_that_r²SCAN+rVV10_relaxed_to_within_0.01_to_0.2_eV_a_cell": 0, "some_with_other_sites_or_bonds (which needn't be the next lowest)": [{"r²SCAN+rVV10_energy_above_this_one_eV_a_cell": 1.51, "added_atoms": "6 F bonded to 1 Ga. Broken bonds of the surface's own: 2. New ones: 2."}]}, "structure": {"about": "Relaxed in r²SCAN+rVV10, in Cartesian Å, and without its 90 deepest atoms.", "cell": [[10.845, 0.0, 0.0], [-4.937, 9.095, 0.0], [0.0, 0.0, 33.0]], "added": ["F 0.87 8.40 14.92", "F -1.93 6.88 14.92", "F 3.33 3.85 14.92", "F 8.60 0.82 14.92", "F 6.13 5.37 14.92", "F 0.54 2.33 14.92"], "others": ["H -0.93 5.05 14.27", "H 4.33 2.01 14.27", "H 7.12 3.53 14.27", "H 1.54 0.50 14.27", "H 1.86 6.56 14.27", "H 4.65 8.08 14.27", "Ga 0.18 3.01 13.33", "Ga 0.50 9.07 13.33", "Ga 2.97 4.52 13.33", "Ga -2.29 7.56 13.33", "Ga 8.23 1.49 13.33", "Ga 5.76 6.04 13.33", "N 4.51 1.68 13.32", "N -0.75 4.71 13.32", "N 7.30 3.20 13.32", "N 1.72 0.16 13.32", "N 2.04 6.23 13.32", "N 4.84 7.74 13.32", "Ga 5.58 3.05 12.44", "Ga -2.47 4.56 12.44", "Ga 0.32 6.08 12.44", "Ga -0.01 0.01 12.44", "Ga 2.79 1.53 12.44", "Ga 3.11 7.59 12.44", "N 7.13 0.19 12.40", "N 4.66 4.74 12.40", "N -3.40 6.26 12.40", "N -0.60 7.77 12.40", "N -0.93 1.71 12.40", "N 1.87 3.23 12.40"]}, "run_times": ["r²SCAN+rVV10 relaxation of the starting surface in our DFT code, with other functionals' single points (132 atoms): 1,837 s on 16 vCPUs (Intel Xeon).", "r²SCAN+rVV10 relaxations of a gas in our DFT code, with other functionals' single points, 6 runs (2 to 4 atoms): 29 to 1,851 s each on 8 vCPUs (AMD EPYC, Intel Xeon).", "relaxations with the treatment undone, on the learned potential PET-MAD-S (1.6): 423 s on 16 vCPUs (AMD EPYC).", "HSE06 single points in our DFT code, from r²SCAN+rVV10's states, 2 runs (126 to 132 atoms): 40 to 64 s each on one H100.", "basin hopping on the learned potentials PET-MAD-XS and PET-MAD-S (1.6), 2 runs (126 atoms): 2,408 to 2,448 s each on 16 vCPUs (AMD EPYC).", "r²SCAN+rVV10 relaxations of a coverage's candidates in our DFT code, with other functionals' single points (126 atoms): 2,812 s on 16 vCPUs (Intel Xeon).", "relaxations with a learned potential, and not DFT, 3 runs (126 atoms): 1 s each on one shared H100.", "r²SCAN+rVV10 relaxations of the surfaces that products leave behind, in our DFT code, with other functionals' single points (122 atoms): 761 s on 16 vCPUs (Intel Xeon)."]}